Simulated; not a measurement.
{"formula": "LiMn4N4", "space_group": "I4/m", "property": "band gap", "method": {"name": "HSE06, without phonons or spin–orbit coupling", "program": "dft", "known_error": "In our tests HSE06 left no gap in two magnets that are measured to have one of about 1 eV or more."}, "notes": ["The calculation keeps the crystal's symmetry, so it could miss a gap that needs orbitals or charges to order, or atoms to pair.", "The remaining notes are on the crystal's structure and ground state.", "r²SCAN can give a metal moments that are too large, or that the real one lacks, and can choose the wrong order."], "caution": "The crystal's structure or ground state is in some doubt; see the notes after the results.", "structure": {"cell": {"a": 7.919, "c": 2.993}, "sites": [["Li", "2a", 0, 0, 0], ["Mn", "8h", 0.173, 0.3704, 0], ["N", "8h", 0.2596, 0.5986, 0]], "relaxed_in": "r²SCAN", "starting_structure": "a calculated one, made by putting other elements into a structure from the Materials Project or the Crystallography Open Database and relaxing it with the learned potential PET-OMat"}, "values": {"band_gap_eV": 0.0}, "ground_state": {"method": "r²SCAN", "program": "dft", "energy_above_hull_meV_per_atom": 90, "band_gap_eV": 0.0, "magnetic_order": "antiferromagnetic"}, "notes_on_the_results": {"notes": ["The remaining notes are on the crystal's structure and ground state.", "Without a U, r²SCAN may turn an insulating nitride with moments into a metal: in our tests HSE06 opened a gap of over 0.3 eV in 12 of 40 such metals."]}, "run_times": {"this_property": ["HSE06 single point with band energies, 2 runs (18 atoms, 108 k-points, bands at 8 k-points, spin-polarised): 64 to 81 s each on 16 vCPUs (Intel Xeon).", "PBEsol+U single point, 2 runs (18 atoms, 12 k-points, spin-polarised): 7 s each on 4 vCPUs (Intel Xeon).", "PBEsol+U search for the lowest filling of the orbitals (18 atoms, 12 k-points, spin-polarised, light settings): 8 s on 4 vCPUs (Intel Xeon).", "Together these used 40 vCPU-minutes."]}}